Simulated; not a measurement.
{"material": "amorphous SiO₂/largely crystalline HfO₂ with an oxide layer of 50% Be and 50% P", "family": "dipole layers between amorphous silica and largely crystalline hafnia", "design": {"dopant": "Be", "codopant": "P", "share": 50}, "added_cations_1e14_per_cm2": {"Be": 3.63, "P": 3.63}, "method": "Learned potentials made this structure. NEP89 quenched the two films, and PET-MAD relaxed them, and then, with every mass set to 25 u, melted the middle of the stack at 5000 K, held it at 3200 K for 4.5 ps, cooled it to 1400 K in 9 ps and then to 100 K, and relaxed it. r²SCAN at 500 eV (PAW, Γ point, dipole correction) then relaxed it for up to 12 steps, towards 0.12 eV/Å. Atoms tagged 0 stayed where the potentials put them, and those tagged 2 moved as one body. The undoped stacks' and crystalline oxides' values were calculated beforehand in the DFT code, with the same PAW files. A threshold shift is the vacuum step of a blank, which is the same stack with a layer of HfO₂, less this stack's. In trials with P alone, no chain of bonds joined the silica to the hafnia in 3 of 16 cells. The shift of such a cell is that of two separate faces with the oxide between them, and not of a bonded gate stack.", "check_against_measurements": "This method missed its check: for six elements, differences between mean shifts were 0.32 V off, where 0.25 was allowed and predicting no change gives 0.44. That supports a large change's direction, and not its size. The other quantities are unchecked. No measured shift was compared for Be. No measured shift was compared for P.", "limits": "There is no silicon channel, gate metal or fixed charge, and the layer was put at the interface by hand. The potentials have no explicit long-range electrostatics. PET-MAD's energies favour large dipoles more than r²SCAN's do, so it probably exaggerates differences between layers. The slab's free faces can set its gap. The melt's height is fixed by an assumed volume for each oxide, which the added thickness mostly repeats.", "note": "This is one small glass. Its step scatters from glass to glass by 0.6 to 1.2 V, depending on the layer, so only the mean of many is a prediction. A state's shares are as the DFT code divides it among the atoms, and another division would give other shares.", "zero_of_the_shifts": "The blank only adds HfO₂ to HfO₂, which should shift nothing, yet its vacuum step lies 0.26 ± 0.05 V from that of the stack with no layer, for an unknown cause. So the zero of these shifts is unsure by about that much, and those from the blank were mostly more negative than the measured ones. This layer's mean shift is negative from the blank and positive from the stack with no layer, so the calculation doesn't show which way it moves a threshold.", "threshold_shift_of_all_cells_V": {"mean": -0.254, "standard_error": 0.106, "cells": 126, "mean_from_the_stack_with_no_layer": 0.026}, "r2SCAN": {"vacuum_step_hafnia_less_silica_eV": -0.978, "slab_gap_eV": 4.277, "highest_filled_state_shares": {"Si": 0.0, "O": 0.95, "Hf": 0.05, "Be": 0.0, "P": 0.0}, "lowest_empty_state_shares": {"Si": 0.0, "O": 0.38, "Hf": 0.61, "Be": 0.0, "P": 0.01}, "threshold_shift_V": -0.263, "largest_force_left_eV_per_angstrom": 0.107, "dopants": {"Be": {"effective_coordination_number": 2.92, "oxygen_bond_angstrom": 1.581, "share_of_its_oxygens_on_Si": 0.25, "share_of_its_oxygens_on_Hf": 0.42}, "P": {"effective_coordination_number": 3.97, "oxygen_bond_angstrom": 1.539, "share_of_its_oxygens_on_Si": 0.12, "share_of_its_oxygens_on_Hf": 0.62}}, "Si_O_Si_bridges": 45, "oxygens_on_one_Si": 6, "O_O_bonds": 0}, "structure_from_the_learned_potentials": {"cell_angstrom": [10.5, 10.5, 29.0], "elements": "Si Si O O O O Si Si O Si Si Si O O Si O O O O O Si Si Si O Si Si O O Si Si O Si O O O O O Si Si O O O O O O O O O O O Si O Si O O O Si O O O Si O O O O O O O O Si Si O O O O O Hf Hf Hf O O O Hf O O O O O Hf O Hf O Hf O O O O Hf O O Hf O Hf Hf Hf O O Hf Hf O Hf O O O O O Hf O O O O O Hf Hf Hf O Hf O Hf O O O O O O Hf O O O O O Hf O Hf Be P O O O O O Be O O P P O Be O O O O O O Be P", "tags": "1110111010001000001010101001111100010000111001100100101001011110011001011121111112121222212121211222122211121122221211122121211222111122222211211111111111111111111111", "positions_angstrom": [[10.074, 7.876, 13.246], [8.231, 1.042, 9.22], [1.794, 5.664, 9.552], [2.651, 1.291, 7.224], [1.15, 7.989, 12.845], [6.413, 8.814, 12.707], [2.756, 7.972, 12.479], [8.625, 1.405, 6.114], [7.679, 7.677, 18.666], [2.862, 2.906, 7.154], [1.826, 6.92, 8.507], [10.411, 3.842, 6.064], [3.114, 6.385, 12.22], [6.499, 3.457, 7.388], [7.624, 4.631, 7.432], [4.256, 3.054, 6.233], [7.015, 5.874, 6.608], [8.949, 10.359, 5.692], [3.771, 8.524, 13.574], [7.37, 8.236, 5.566], [0.594, 1.531, 10.417], [3.783, 0.12, 7.261], [2.174, 4.091, 9.756], [3.461, 9.398, 6.23], [7.494, 8.055, 11.821], [7.291, 8.768, 8.772], [8.755, 1.414, 7.757], [6.086, 2.174, 13.356], [8.443, 5.42, 12.641], [7.698, 3.954, 10.308], [8.858, 4.443, 11.389], [3.263, 4.812, 12.442], [2.096, 7.242, 5.361], [6.136, 8.044, 7.882], [7.091, 1.838, 5.628], [2.025, 4.146, 13.253], [9.135, 4.276, 6.977], [0.604, 6.722, 5.848], [6.324, 7.329, 6.418], [3.176, 3.6, 8.613], [0.753, 1.905, 11.988], [9.718, 8.77, 14.523], [7.648, 2.394, 9.889], [7.843, 4.937, 8.995], [9.776, 2.42, 5.482], [7.329, 8.1, 10.211], [1.554, 8.391, 9.134], [1.421, 3.504, 6.647], [3.222, 7.095, 7.684], [9.651, 6.218, 13.378], [3.409, 7.758, 6.206], [8.639, 8.682, 7.813], [6.097, 3.747, 12.821], [4.869, 7.239, 5.697], [3.042, 8.871, 11.134], [10.0, 7.893, 5.583], [8.78, 8.806, 6.164], [1.695, 0.412, 10.035], [7.026, 10.352, 9.02], [6.348, 3.979, 11.252], [1.271, 2.711, 13.271], [5.651, 8.283, 15.389], [0.922, 3.011, 9.744], [5.224, 0.85, 7.037], [3.758, 9.966, 8.722], [0.034, 2.957, 14.243], [3.133, 4.0, 11.051], [0.204, 5.249, 5.228], [0.657, 6.54, 7.465], [2.535, 9.548, 9.76], [5.748, 2.313, 6.516], [9.634, 0.86, 10.083], [3.69, 1.216, 18.727], [6.821, 1.138, 17.961], [7.818, 2.463, 23.767], [5.717, 0.473, 15.267], [0.036, 3.816, 16.032], [5.11, 4.318, 19.454], [5.05, 7.856, 19.41], [2.197, 7.938, 17.565], [5.272, 6.9, 17.506], [2.568, 5.967, 23.761], [1.564, 7.676, 19.574], [10.259, 2.465, 23.71], [6.32, 4.082, 18.012], [7.82, 5.961, 23.762], [2.561, 9.466, 23.764], [10.213, 7.718, 21.753], [8.964, 7.714, 23.34], [1.391, 5.32, 16.214], [6.377, 9.462, 22.24], [1.097, 2.438, 20.116], [8.965, 0.712, 23.342], [0.914, 5.838, 20.1], [7.49, 4.209, 21.95], [0.802, 0.301, 15.223], [1.199, 0.617, 18.148], [3.711, 0.714, 23.34], [4.963, 0.712, 21.755], [7.492, 0.71, 21.954], [2.149, 2.506, 18.356], [4.964, 7.712, 21.753], [3.711, 7.715, 23.337], [3.714, 4.214, 23.342], [10.28, 0.7, 19.661], [0.955, 9.523, 20.169], [8.723, 9.224, 16.998], [1.128, 5.967, 22.234], [7.859, 2.772, 17.685], [6.175, 6.049, 20.002], [6.378, 5.961, 22.239], [7.491, 7.714, 21.952], [4.963, 4.213, 21.757], [10.215, 0.714, 21.754], [10.193, 7.822, 18.541], [10.26, 5.966, 23.707], [2.914, 5.989, 17.202], [6.12, 9.441, 20.135], [5.894, 2.551, 20.124], [2.241, 7.718, 21.946], [2.242, 0.717, 21.948], [4.943, 9.588, 17.668], [6.376, 2.46, 22.24], [9.363, 10.479, 15.569], [1.125, 9.467, 22.235], [9.046, 2.383, 19.376], [5.547, 0.695, 19.355], [10.255, 9.467, 23.709], [1.128, 2.466, 22.237], [2.566, 2.466, 23.766], [7.46, 4.405, 13.62], [8.579, 5.137, 19.099], [8.662, 4.358, 16.232], [0.538, 3.727, 18.009], [5.002, 9.462, 23.707], [8.964, 4.211, 23.337], [5.008, 2.462, 23.714], [5.01, 5.966, 23.713], [7.813, 9.463, 23.772], [2.242, 4.216, 21.95], [3.382, 8.982, 19.643], [10.117, 4.231, 19.706], [10.214, 4.212, 21.752], [2.893, 9.891, 17.903], [5.452, 9.719, 16.192], [5.458, 6.817, 15.97], [9.384, 1.789, 16.622], [7.972, 0.864, 14.393], [3.454, 6.446, 19.294], [3.134, 0.211, 15.97], [7.329, 6.464, 12.159], [7.374, 4.504, 15.36], [8.859, 9.815, 19.352], [6.567, 5.904, 15.538], [6.636, 1.551, 14.708], [2.077, 1.105, 15.357], [4.068, 6.265, 15.553], [5.267, 8.604, 13.667], [1.892, 2.378, 16.249], [9.077, 8.404, 12.061], [3.437, 4.103, 18.216], [2.417, 1.666, 13.956], [4.683, 4.424, 13.168], [6.775, 2.785, 15.63], [7.556, 6.209, 19.165], [8.892, 8.594, 18.403]]}, "structure_after_r2SCAN": {"cell_angstrom": [10.5, 10.5, 29.0], "elements": "Si Si O O O O Si Si O Si Si Si O O Si O O O O O Si Si Si O Si Si O O Si Si O Si O O O O O Si Si O O O O O O O O O O O Si O Si O O O Si O O O Si O O O O O O O O Si Si O O O O O Hf Hf Hf O O O Hf O O O O O Hf O Hf O Hf O O O O Hf O O Hf O Hf Hf Hf O O Hf Hf O Hf O O O O O Hf O O O O O Hf Hf Hf O Hf O Hf O O O O O O Hf O O O O O Hf O Hf Be P O O O O O Be O O P P O Be O O O O O O Be P", "tags": "1110111010001000001010101001111100010000111001100100101001011110011001011121111112121222212121211222122211121122221211122121211222111122222211211111111111111111111111", "positions_angstrom": [[10.005, 7.896, 13.253], [8.227, 1.047, 9.222], [1.793, 5.668, 9.546], [2.651, 1.291, 7.224], [1.076, 8.018, 12.834], [6.332, 8.82, 12.699], [2.684, 7.984, 12.486], [8.625, 1.405, 6.114], [7.58, 7.67, 18.665], [2.862, 2.906, 7.154], [1.826, 6.92, 8.507], [10.411, 3.842, 6.064], [3.043, 6.396, 12.256], [6.499, 3.457, 7.388], [7.624, 4.631, 7.432], [4.256, 3.054, 6.233], [7.015, 5.874, 6.608], [8.949, 10.359, 5.692], [3.689, 8.562, 13.576], [7.37, 8.236, 5.566], [0.592, 1.533, 10.413], [3.783, 0.12, 7.261], [2.17, 4.096, 9.754], [3.461, 9.398, 6.23], [7.426, 8.066, 11.824], [7.291, 8.768, 8.772], [8.755, 1.414, 7.757], [6.018, 2.187, 13.343], [8.377, 5.438, 12.654], [7.674, 3.963, 10.312], [8.811, 4.469, 11.403], [3.216, 4.824, 12.454], [2.096, 7.242, 5.361], [6.136, 8.044, 7.882], [7.091, 1.838, 5.628], [1.986, 4.132, 13.25], [9.135, 4.276, 6.977], [0.604, 6.722, 5.848], [6.324, 7.329, 6.418], [3.176, 3.6, 8.613], [0.736, 1.9, 11.985], [9.639, 8.791, 14.525], [7.651, 2.408, 9.877], [7.843, 4.937, 8.995], [9.776, 2.42, 5.482], [7.301, 8.098, 10.208], [1.544, 8.402, 9.103], [1.421, 3.504, 6.647], [3.222, 7.095, 7.684], [9.579, 6.242, 13.393], [3.409, 7.758, 6.206], [8.639, 8.682, 7.813], [6.048, 3.76, 12.81], [4.869, 7.239, 5.697], [2.997, 8.849, 11.123], [10.0, 7.893, 5.583], [8.78, 8.806, 6.164], [1.694, 0.417, 10.029], [7.026, 10.352, 9.02], [6.311, 3.976, 11.239], [1.219, 2.708, 13.28], [5.561, 8.295, 15.391], [0.924, 3.012, 9.739], [5.224, 0.85, 7.037], [3.758, 9.966, 8.722], [-0.027, 2.973, 14.237], [3.119, 4.027, 11.051], [0.204, 5.249, 5.228], [0.657, 6.54, 7.465], [2.524, 9.55, 9.751], [5.748, 2.313, 6.516], [9.633, 0.866, 10.075], [3.571, 1.206, 18.737], [6.704, 1.156, 17.967], [7.698, 2.459, 23.784], [5.612, 0.492, 15.245], [-0.062, 3.824, 16.042], [5.0, 4.327, 19.465], [4.958, 7.855, 19.43], [2.091, 7.92, 17.587], [5.182, 6.907, 17.501], [2.448, 5.964, 23.777], [1.452, 7.668, 19.587], [10.14, 2.462, 23.726], [6.204, 4.088, 18.026], [7.7, 5.958, 23.779], [2.441, 9.463, 23.781], [10.093, 7.715, 21.77], [8.844, 7.711, 23.356], [1.311, 5.304, 16.257], [6.257, 9.459, 22.256], [1.002, 2.434, 20.13], [8.845, 0.708, 23.358], [0.81, 5.83, 20.112], [7.371, 4.206, 21.967], [0.704, 0.31, 15.233], [1.086, 0.612, 18.152], [3.592, 0.71, 23.356], [4.844, 0.709, 21.772], [7.373, 0.707, 21.97], [2.048, 2.509, 18.366], [4.844, 7.708, 21.77], [3.592, 7.712, 23.353], [3.594, 4.211, 23.358], [10.187, 0.691, 19.676], [0.848, 9.511, 20.179], [8.624, 9.228, 17.005], [1.008, 5.964, 22.25], [7.76, 2.776, 17.717], [6.091, 6.045, 20.01], [6.258, 5.958, 22.255], [7.372, 7.71, 21.968], [4.844, 4.209, 21.773], [10.095, 0.71, 21.771], [10.086, 7.816, 18.543], [10.14, 5.963, 23.724], [2.84, 5.991, 17.212], [6.006, 9.448, 20.143], [5.772, 2.55, 20.137], [2.122, 7.714, 21.962], [2.123, 0.713, 21.965], [4.833, 9.599, 17.664], [6.257, 2.456, 22.256], [9.273, 10.485, 15.59], [1.005, 9.464, 22.251], [8.94, 2.375, 19.4], [5.432, 0.703, 19.358], [10.136, 9.464, 23.726], [1.008, 2.462, 22.253], [2.446, 2.463, 23.782], [7.394, 4.422, 13.623], [8.477, 5.12, 19.098], [8.564, 4.363, 16.238], [0.406, 3.691, 18.014], [4.882, 9.459, 23.724], [8.845, 4.207, 23.354], [4.888, 2.459, 23.73], [4.89, 5.963, 23.73], [7.693, 9.459, 23.789], [2.122, 4.212, 21.967], [3.279, 8.972, 19.645], [10.017, 4.23, 19.72], [10.094, 4.208, 21.768], [2.781, 9.88, 17.92], [5.338, 9.745, 16.19], [5.363, 6.828, 15.968], [9.277, 1.783, 16.637], [7.882, 0.876, 14.407], [3.375, 6.435, 19.309], [3.038, 0.196, 15.981], [7.263, 6.477, 12.165], [7.279, 4.513, 15.37], [8.759, 9.812, 19.357], [6.469, 5.912, 15.536], [6.545, 1.568, 14.705], [1.987, 1.098, 15.374], [3.976, 6.282, 15.545], [5.187, 8.637, 13.671], [1.806, 2.371, 16.26], [9.003, 8.42, 12.072], [3.32, 4.101, 18.24], [2.348, 1.657, 13.978], [4.643, 4.447, 13.166], [6.674, 2.797, 15.628], [7.448, 6.195, 19.155], [8.788, 8.592, 18.408]]}, "run_times": ["melt and quench of 2 cells with the learned potential PET-MAD, 64 runs (166 atoms): 2,256 to 5,092 s each on 4 vCPUs (AMD EPYC, Intel Xeon).", "r²SCAN relaxation, 126 runs (166 atoms): 120 to 810 s each on 16 vCPUs (AMD EPYC, Intel Xeon).", "HSE06 single point, 4 runs (166 atoms): 592 to 668 s each on 16 vCPUs (AMD EPYC, Intel Xeon)."]}